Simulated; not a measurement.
{"subject": "A step of wet etching: the Al–N bond of Al(OH)₂(H₂O)–NHAl(OH)₂(H₂O), attacked in water by HBr, with 3 further water molecules", "context": "The cluster is a free molecule that stands for one site of AlN, with no lattice to hold it. A metal starts with at most four neighbours here, fewer than it has in many solids, and so may react far more easily than its film. Its levels include its uptake of water, which is taken to be fast, so they aren't like for like with a nonmetal's. It can take up only the case's own few waters, which it shares with any second metal, so it may still have too few. The etchant is met in hydrobromic acid. Clusters and etchants are crossed systematically, so this needn't be a workable etch, and one step's rate isn't a film's etch rate.", "cluster_smiles": "[OH][Al]([OH])(<-[OH2])[NH:2][Al:1]([OH])([OH])<-[OH2]", "etchant_smiles": "[BrH:3]", "numbered_atoms": "1 is the centre, 2 leaves it, and 3 or an atom like it attacks. Protons on N, O, S and halogens are free to move, so the names are of the starting forms.", "total_charge": 0, "method": {"search": "A learned potential (OrbMol-v2), with a correction for the solvent that we fitted to DFT, searched at random for the complexes, intermediates and saddles, with protons passing directly or by way of the other molecules. It kept only paths on which the named etchant breaks the named bond, though a water may bind the centre too, and which leave the cluster's other bonds whole. So an attack by another of the molecules, on another bond or on a capping group may be faster. It also left out structures with a further bridge to a metal, which can be much lower. Most of that search ran on a quicker network that we taught to copy the potential, which then refined the lowest. A second search tried more of the waters on each metal, and other ways of sharing them and their protons, at the minima and saddles of the likelier paths, and a third did so again at those that then seemed to decide the barrier. DFT converged those that seemed clearly lower, and ωB97M-V chose among them. B3LYP-D4 binds each of a metal's ligands about 10 kJ/mol more weakly than ωB97M-V. That, and its liking for H₃O⁺, were then allowed for in choosing those forms, the paths and the side wells. All structures are closed shells, so no path by way of radicals, or of the solid's own electrons and holes, was searched.", "structures_and_vibrations": "B3LYP-D4 in PySCF, in a C-PCM continuum of water with SMD's radii (but at least 2 Å for metals), then converged the lowest candidates, followed each saddle downhill to both its ends by relaxations in short steps, and gave the vibrations, by differences of its forces. Its basis is def2-SVP on H to F, and def2-TZVP on heavier atoms without the main groups' f functions, with diffuse functions on N, chalcogens and halogens. Every structure, vibration and energy here is from DFT or beyond. ", "energies": "Final energies are single points by PySCF, in the def2-TZVPD basis with density fitting, in SMD's continuum of water at 25 °C, with SMD18's radii for Br and I and at least 2 Å for each metal. Elements past Kr have def2's scalar-relativistic core potentials, and there is no other relativity, no spin–orbit coupling and no counterpoise correction. The second continuum is C-PCM, with 1.2 times the van der Waals radii (1.32 Å for H, and at least 2.4 Å for metals) and no surface tensions. The values in a vacuum are on the same structures. There most ions with two or more negative charges don't bind their last electrons, which only the basis holds in. CCSD(T) is a composite estimate of its basis limit in a vacuum, with ωB97M-V's solvation energy added: Hartree–Fock in quadruple zeta, MP2's correlation extrapolated from triple and quadruple zeta (both by PySCF), and Psi4's DLPNO-CCSD(T) less its local MP2 in triple zeta, with its normal cut-offs, but for a tight one on pairs and looser ones on triples. The bases are jun-cc-pV(n+d)Z for H, B to F and Al to Cl, cc-pwCVnZ for the d block, and aug-cc-pwCVnZ less its highest diffuse shell for the heavier p block, with core potentials from Cu on. The d block's outer cores and the heavier p block's d shells are correlated, and other cores are frozen. On 14 small reactions of ours, the local approximation was 0.014 eV (0.6% of their mean size) from canonical CCSD(T) on average, and at most 0.04 eV (3%), and bound every complex a little too weakly.", "charges_and_bond_orders": "Charges, Wiberg's bond orders (both in intrinsic atomic orbitals) and frontier levels are ωB97M-V's in SMD. Atoms are numbered by their lines in that point's own structure, and angles are in degrees.", "free_energies": "A free energy adds to each method's energy the zero-point and thermal terms of a rigid rotor and harmonic oscillator, with Grimme's free-rotor entropy for soft modes, at 1 mol/L. Each state is the lowest arrangement that was found for it, with no symmetry number or entropy of conformers, so values are for one bond. Changes of conformer and of hydrogen bonds, the moves of protons away from an intermediate's centre or within the reactants' and products' complexes, and a metal's uptake of water are all taken to be fast.", "barriers_and_rates": "The barrier is the largest rise in free energy along the path, from the separate reactants, their complex, or any intermediate that is reached before that rise's top. B3LYP-D4, with estimated thermal terms, judges which minima off the path are so reached. But where such a minimum seemed deep enough to raise the barrier, and its way in lay within about 30 kJ/mol of that top, ωB97M-V at 25 °C settles it for all methods. Every method's barrier is along the path that is lowest by ωB97M-V, which needn't be its own lowest. Rates are Eyring's, with no tunnelling or recrossing. The continuum is that of pure water at 25 °C at every temperature, which is a rough stand-in for a hot or concentrated bath, and its own entropy is counted in the energy. Bringing molecules together costs a gas's entropy here, so a barrier from the separate reactants probably grows too fast with temperature, by roughly 15 kJ/mol in 100 K, and these rates give no reliable activation energy."}, "known_errors": "These calculations missed their check against measurements, in every method. On 31 measured rates of molecules in water, ωB97M-V's barriers are 13 kJ/mol (17%) off on average, which is over a hundredfold in rate. It orders 49 of 53 clearly different pairs of molecules' rates rightly, but its differences are about as far off as the measured ones are large. Against 19 etch rates of Si, Ge and their compounds, each taken as one site's barrier, it's 27 kJ/mol (30%) off, and orders only 16 of 21 clear pairs rightly, so it doesn't predict selectivities. Its 22 activation energies are 30 kJ/mol (51%) too low on average. No molecule tested an oxidation, fluoride's attack on Si, or any bond of Si or Ge but Si–O, and nothing tested HfO₂, ZrO₂, a low-k film or any III–V compound but AlN. For metals, ωB97M-V's barriers are 15 kJ/mol (29%) too low on average for eight exchanges on dissolved Al and Ga. Against nine etch rates of metals' oxides they are 44 (54%) too low, and order only 8 of 14 clear pairs rightly. In our own tests, three new searches in place of the one, with an earlier and less thorough way of following them up, moved 102 barriers by 4 kJ/mol (6%) on average, 13 of them by over 10, and by at most 26. Converging and vibrating the structures again in a triple-zeta basis on every atom moved 21 smaller cases' barriers by 1.2 kJ/mol (1.4%) on average, and by at most 4. The forces leave out the grid's response. Adding it, on a finer grid, moved 34 structures' free energies by 0.3 kJ/mol on average (0.4% of a typical barrier), and by at most 3.", "separate_reactants": {"about": "The zero of every level is the cluster alone at 1 mol/L, and the etchant together with its waters at 1 mol/L, each in the continuum. That leaves out the coming together of Br⁻ and H₃O⁺ from a dilute bath, whose free energy is +25 kJ/mol by ωB97M-V at 1 mol/L, from three waters round each. The cluster's form has NH₂(Al)(Al) and OH(Al) in place of the named form's NH(Al)(Al) and OH₂(Al), since none was found that is clearly lower by ωB97M-V. Its metal has taken up no more water there, so the other levels include any that it then binds.", "cluster": {"centre": "Al6", "centre's_charge": 1.55, "centre's_neighbours": [{"atoms": "Al6–N5", "group": "NH₂(Al), which leaves", "length_ang": 1.929, "bond_order": 0.43, "charge": -1.07, "hydrogen_bonds_accepted": 0}, {"atoms": "Al6–O7", "group": "OH", "length_ang": 1.746, "bond_order": 0.65, "charge": -0.99, "hydrogen_bonds_accepted": 0, "angle_from_the_leaving_atom": 110}, {"atoms": "Al6–O8", "group": "OH", "length_ang": 1.745, "bond_order": 0.66, "charge": -0.99, "hydrogen_bonds_accepted": 0, "angle_from_the_leaving_atom": 112}, {"atoms": "Al6–O9", "group": "OH", "length_ang": 1.787, "bond_order": 0.53, "charge": -0.9, "hydrogen_bonds_accepted": 1, "angle_from_the_leaving_atom": 99}], "highest_filled_eV": -10.821, "lowest_empty_eV": 0.446}, "etchant_with_its_waters": {"molecules": "Br⁻ + H₃O⁺ + 2 H₂O", "highest_filled_eV": -9.061}}, "mechanism": "binding first: the metal takes a new group, beside its waters or in place of one, and the bond breaks afterwards", "lowest_path_found": [{"point": "the reactants' complex", "molecules": "Al₂H₁₄NO₈⁺ + Br⁻ + H₂O", "free_energy_at_25_C_kJ_per_mol": {"ωB97M-V": -48.5, "PBE0-D3(BJ)": -37.5, "r²SCAN-D4": -44.0, "LC-ωPBE-D3(BJ)": -43.9, "ωB97M-V in C-PCM": -65.7}, "energy_without_thermal_terms_by_ωB97M-V_kJ_per_mol": -123.5, "centre": "Al6", "centre's_charge": 1.54, "centre's_neighbours": [{"atoms": "Al6–N5", "group": "NH₂(Al), which leaves", "length_ang": 1.904, "bond_order": 0.47, "charge": -1.05, "hydrogen_bonds_accepted": 0}, {"atoms": "Al6–O7", "group": "OH", "length_ang": 1.775, "bond_order": 0.55, "charge": -0.94, "hydrogen_bonds_accepted": 1, "angle_from_the_leaving_atom": 106}, {"atoms": "Al6–O8", "group": "OH", "length_ang": 1.772, "bond_order": 0.56, "charge": -0.93, "hydrogen_bonds_accepted": 1, "angle_from_the_leaving_atom": 100}, {"atoms": "Al6–O9", "group": "OH", "length_ang": 1.745, "bond_order": 0.67, "charge": -0.98, "hydrogen_bonds_accepted": 0, "angle_from_the_leaving_atom": 115}]}, {"point": "saddle 1", "what": "Between the two ends of its descents, Al6–Br10 forms.", "unstable_mode_per_cm": "103i", "that_mode_mostly_changes": ["Al6–Br10"], "free_energy_at_25_C_kJ_per_mol": {"ωB97M-V": -13.5, "PBE0-D3(BJ)": -5.8, "r²SCAN-D4": -8.4, "LC-ωPBE-D3(BJ)": -10.3, "ωB97M-V in C-PCM": -28.1}, "energy_without_thermal_terms_by_ωB97M-V_kJ_per_mol": -89.2, "centre": "Al6", "centre's_charge": 1.39, "centre's_neighbours": [{"atoms": "Al6–N5", "group": "NH₂(Al), which leaves", "length_ang": 1.953, "bond_order": 0.43, "charge": -1.05, "hydrogen_bonds_accepted": 0}, {"atoms": "Al6–O7", "group": "OH₂", "length_ang": 1.931, "bond_order": 0.36, "charge": -0.72, "hydrogen_bonds_accepted": 0, "angle_from_the_leaving_atom": 95}, {"atoms": "Al6–O8", "group": "OH", "length_ang": 1.778, "bond_order": 0.6, "charge": -1.0, "hydrogen_bonds_accepted": 0, "angle_from_the_leaving_atom": 102}, {"atoms": "Al6–O9", "group": "OH₂", "length_ang": 1.92, "bond_order": 0.37, "charge": -0.72, "hydrogen_bonds_accepted": 0, "angle_from_the_leaving_atom": 97}, {"atoms": "Al6–Br10", "group": "Br", "length_ang": 2.996, "bond_order": 0.34, "charge": -0.72, "hydrogen_bonds_accepted": 0, "angle_from_the_leaving_atom": 166}, {"atoms": "Al6–O12", "group": "OH₂", "length_ang": 1.956, "bond_order": 0.36, "charge": -0.72, "hydrogen_bonds_accepted": 0, "angle_from_the_leaving_atom": 93}]}, {"point": "intermediate 1", "what": "an intermediate with the bond whole, and a new group other than water on the metal", "molecules": "Al₂H₁₂NO₇Br + 2 H₂O", "free_energy_at_25_C_kJ_per_mol": {"ωB97M-V": -22.2, "PBE0-D3(BJ)": -11.1, "r²SCAN-D4": -15.7, "LC-ωPBE-D3(BJ)": -19.7, "ωB97M-V in C-PCM": -41.5}, "energy_without_thermal_terms_by_ωB97M-V_kJ_per_mol": -102.3, "centre": "Al6", "centre's_charge": 1.3, "centre's_neighbours": [{"atoms": "Al6–N5", "group": "NH₂(Al), which leaves", "length_ang": 1.987, "bond_order": 0.43, "charge": -1.04, "hydrogen_bonds_accepted": 0}, {"atoms": "Al6–O7", "group": "OH", "length_ang": 1.812, "bond_order": 0.53, "charge": -0.95, "hydrogen_bonds_accepted": 1, "angle_from_the_leaving_atom": 176}, {"atoms": "Al6–O8", "group": "OH₂", "length_ang": 1.944, "bond_order": 0.35, "charge": -0.72, "hydrogen_bonds_accepted": 0, "angle_from_the_leaving_atom": 93}, {"atoms": "Al6–O9", "group": "OH₂", "length_ang": 1.973, "bond_order": 0.34, "charge": -0.72, "hydrogen_bonds_accepted": 0, "angle_from_the_leaving_atom": 85}, {"atoms": "Al6–Br10", "group": "Br", "length_ang": 2.618, "bond_order": 0.56, "charge": -0.6, "hydrogen_bonds_accepted": 0, "angle_from_the_leaving_atom": 89}, {"atoms": "Al6–O12", "group": "OH₂", "length_ang": 1.986, "bond_order": 0.34, "charge": -0.72, "hydrogen_bonds_accepted": 0, "angle_from_the_leaving_atom": 90}]}, {"point": "saddle 2", "what": "Between the two ends of its descents, Al6–N5 breaks.", "unstable_mode_per_cm": "97i", "that_mode_mostly_changes": ["N5–Al6"], "free_energy_at_25_C_kJ_per_mol": {"ωB97M-V": 29.5, "PBE0-D3(BJ)": 38.2, "r²SCAN-D4": 31.6, "LC-ωPBE-D3(BJ)": 35.2, "ωB97M-V in C-PCM": 15.5}, "energy_without_thermal_terms_by_ωB97M-V_kJ_per_mol": -45.0, "centre": "Al6", "centre's_charge": 1.34, "centre's_neighbours": [{"atoms": "Al6–N5", "group": "NH₂(Al), which leaves", "length_ang": 3.22, "bond_order": 0.07, "charge": -1.08, "hydrogen_bonds_accepted": 0}, {"atoms": "Al6–O7", "group": "OH", "length_ang": 1.781, "bond_order": 0.53, "charge": -0.88, "hydrogen_bonds_accepted": 2, "angle_from_the_leaving_atom": 80}, {"atoms": "Al6–O8", "group": "OH", "length_ang": 1.766, "bond_order": 0.57, "charge": -0.92, "hydrogen_bonds_accepted": 1, "angle_from_the_leaving_atom": 71}, {"atoms": "Al6–O9", "group": "OH", "length_ang": 1.753, "bond_order": 0.6, "charge": -0.94, "hydrogen_bonds_accepted": 1, "angle_from_the_leaving_atom": 74}, {"atoms": "Al6–Br10", "group": "Br", "length_ang": 2.395, "bond_order": 0.78, "charge": -0.48, "hydrogen_bonds_accepted": 0, "angle_from_the_leaving_atom": 175}]}, {"point": "the products' complex", "molecules": "AlH₆O₄Br + AlH₆NO₃ + 2 H₂O", "free_energy_at_25_C_kJ_per_mol": {"ωB97M-V": -58.4, "PBE0-D3(BJ)": -54.2, "r²SCAN-D4": -56.5, "LC-ωPBE-D3(BJ)": -55.4, "ωB97M-V in C-PCM": -73.8}, "energy_without_thermal_terms_by_ωB97M-V_kJ_per_mol": -125.5, "centre": "Al6", "centre's_charge": 1.39, "centre's_neighbours": [{"atoms": "Al6–N5", "group": "NH₃(Al), which leaves", "length_ang": 3.763, "bond_order": 0, "charge": -0.84, "hydrogen_bonds_accepted": 0}, {"atoms": "Al6–O7", "group": "OH₂", "length_ang": 1.844, "bond_order": 0.42, "charge": -0.75, "hydrogen_bonds_accepted": 0}, {"atoms": "Al6–O8", "group": "OH", "length_ang": 1.752, "bond_order": 0.64, "charge": -0.99, "hydrogen_bonds_accepted": 0}, {"atoms": "Al6–O9", "group": "OH₂", "length_ang": 1.879, "bond_order": 0.39, "charge": -0.75, "hydrogen_bonds_accepted": 0}, {"atoms": "Al6–Br10", "group": "Br", "length_ang": 2.78, "bond_order": 0.45, "charge": -0.67, "hydrogen_bonds_accepted": 0}, {"atoms": "Al6–O12", "group": "OH", "length_ang": 1.761, "bond_order": 0.59, "charge": -0.96, "hydrogen_bonds_accepted": 1}]}], "barrier": {"at_25_C_kJ_per_mol": {"ωB97M-V": 78.0, "PBE0-D3(BJ)": 75.7, "r²SCAN-D4": 75.7, "LC-ωPBE-D3(BJ)": 79.1, "ωB97M-V in C-PCM": 81.2}, "range_over_the_methods_kJ_per_mol": 5.5, "that_range_as_percent_of_ωB97M-V's_barrier": 7, "by_ωB97M-V_it_runs": "from the reactants' complex to saddle 2", "its_parts_by_ωB97M-V_kJ_per_mol": {"energy_in_a_vacuum": 71.3, "the_continuum": 7.3, "zero_point_energy": -1.9, "thermal_enthalpy": -1.4, "minus_T_times_entropy": 2.8}, "the_same_rise_by_the_structures'_B3LYP-D4_kJ_per_mol": 75.8}, "rates": [{"celsius": 25, "barrier_by_ωB97M-V_kJ_per_mol": 78.0, "log10_of_the_rate_per_second_with_1_mol_per_L_of_etchant_with_its_parts_together": {"ωB97M-V": -0.9, "PBE0-D3(BJ)": -0.5, "r²SCAN-D4": -0.5, "LC-ωPBE-D3(BJ)": -1.1, "ωB97M-V in C-PCM": -1.4}}, {"celsius": 80, "barrier_by_ωB97M-V_kJ_per_mol": 78.5, "log10_of_the_rate_per_second_with_1_mol_per_L_of_etchant_with_its_parts_together": {"ωB97M-V": 1.2, "PBE0-D3(BJ)": 1.6, "r²SCAN-D4": 1.6, "LC-ωPBE-D3(BJ)": 1.1, "ωB97M-V in C-PCM": 0.8}}], "another_path": {"mechanism": "direct: no adduct of the new group was found to lie on the path", "points": ["the reactants' complex", {"point": "saddle 3", "what": "Between the two ends of its descents, Al6–Br10 forms and Al6–N5 breaks.", "unstable_mode_per_cm": "106i", "that_mode_mostly_changes": ["N5–Al6"], "free_energy_at_25_C_kJ_per_mol": {"ωB97M-V": 31.4, "PBE0-D3(BJ)": 31.6, "r²SCAN-D4": 31.9, "LC-ωPBE-D3(BJ)": 34.9, "ωB97M-V in C-PCM": 13.3}, "energy_without_thermal_terms_by_ωB97M-V_kJ_per_mol": -33.6, "centre": "Al6", "centre's_charge": 1.32, "centre's_neighbours": [{"atoms": "Al6–N5", "group": "NH₂(Al), which leaves", "length_ang": 2.944, "bond_order": 0.11, "charge": -1.06, "hydrogen_bonds_accepted": 0}, {"atoms": "Al6–O7", "group": "OH", "length_ang": 1.779, "bond_order": 0.54, "charge": -0.91, "hydrogen_bonds_accepted": 1, "angle_from_the_leaving_atom": 79}, {"atoms": "Al6–O8", "group": "OH", "length_ang": 1.779, "bond_order": 0.54, "charge": -0.91, "hydrogen_bonds_accepted": 1, "angle_from_the_leaving_atom": 79}, {"atoms": "Al6–O9", "group": "OH", "length_ang": 1.748, "bond_order": 0.64, "charge": -0.99, "hydrogen_bonds_accepted": 0, "angle_from_the_leaving_atom": 77}, {"atoms": "Al6–Br10", "group": "Br", "length_ang": 2.421, "bond_order": 0.73, "charge": -0.51, "hydrogen_bonds_accepted": 0, "angle_from_the_leaving_atom": 179}]}, "the products' complex"], "barrier_at_25_C_kJ_per_mol": {"ωB97M-V": 80.0, "PBE0-D3(BJ)": 69.1, "r²SCAN-D4": 76.0, "LC-ωPBE-D3(BJ)": 78.8, "ωB97M-V in C-PCM": 79.0}}, "net_reaction": {"about": "That bond's reaction with the neutral reagent, between separate molecules in the continuum with no explicit water, each at 1 mol/L but for water, which is pure. The form of [OH][Al]([OH])(<-[OH2])[NH][Al]([OH])([OH])<-[OH2] that is used has NH₂(Al)(Al) and OH(Al) in place of the named form's NH(Al)(Al) and OH₂(Al), since none was found that is clearly lower by ωB97M-V. The form of [NH2][Al]([OH])([OH])<-[OH2] that is used has NH₃(Al) and OH(Al) in place of the named form's NH₂(Al) and OH₂(Al), since none was found that is clearly lower by ωB97M-V. Against eight measured equilibria, ωB97M-V's net reactions are 28 kJ/mol (109%) too favourable for the four in which HF replaces a borate's OH, and 6 (47%) off on average for the rest.", "smiles": "Br + [OH][Al]([OH])(<-[OH2])[NH][Al]([OH])([OH])<-[OH2] >> [NH2][Al]([OH])([OH])<-[OH2] + [OH][Al]([OH])(<-[OH2])[Br]", "free_energy_at_25_C_kJ_per_mol": {"ωB97M-V": -72.3, "PBE0-D3(BJ)": -69.1, "r²SCAN-D4": -67.1, "LC-ωPBE-D3(BJ)": -69.3, "CCSD(T)": -75.1, "ωB97M-V in C-PCM": -63.2}, "energy_without_thermal_terms_by_ωB97M-V_kJ_per_mol": -67.0}, "starts_in_the_search": 11522, "series": ["M(OH)₂(H₂O)–NHM(OH)₂(H₂O), in which what changes is the element M", "Al(OH)₂(H₂O)–NHAl(OH)₂(H₂O) with each etchant"], "structures_ang": {"the separate cluster": ["O 1.614 1.136 1.628", "Al 1.517 0.508 0.015", "O 2.827 0.975 -1.020", "O 1.413 -1.341 0.063", "N -0.236 0.937 -0.591", "Al -1.730 -0.054 0.120", "O -2.126 0.526 1.719", "O -3.175 0.139 -0.840", "O -1.031 -1.698 0.063", "H 2.448 1.080 2.113", "H 1.915 -1.864 -0.584", "H -0.255 0.839 -1.614", "H 0.401 -1.661 0.070", "H -0.409 1.936 -0.425", "H -1.412 0.585 2.367", "H -3.188 -0.247 -1.725", "H -1.440 -2.419 0.561", "H 2.867 0.623 -1.920"], "the reactants' complex": ["O -2.011 -0.009 0.747", "Al -0.055 0.004 0.974", "O -0.114 -0.651 2.651", "O 0.208 0.895 -0.728", "N 0.095 -1.718 -0.017", "Al -0.968 -2.061 -1.559", "O -2.642 -1.730 -1.072", "O -0.427 -0.741 -2.610", "O -0.855 -3.681 -2.198", "Br 0.433 4.142 -0.517", "O -0.332 1.862 1.674", "O 1.883 0.183 1.198", "O 3.108 2.349 0.315", "H -2.449 0.847 0.626", "H -0.990 -0.929 2.947", "H 0.200 1.868 -0.866", "H -0.001 2.015 2.574", "H 1.083 -1.826 -0.267", "H -0.051 0.407 -1.577", "H 2.358 0.997 0.847", "H 0.003 -3.998 -2.510", "H -2.396 -0.653 0.060", "H -0.952 -0.492 -3.382", "H 2.191 0.043 2.107", "H -0.100 2.662 1.138", "H -3.190 -2.465 -0.763", "H -0.069 -2.459 0.672", "H 2.400 2.963 0.013", "H 3.640 2.173 -0.478"], "saddle 1": ["O 2.806 -0.137 0.973", "Al 1.869 -0.541 -0.462", "O 2.788 -1.632 -1.472", "O 1.390 0.983 -1.254", "N 0.179 -1.284 0.032", "Al -1.423 -0.287 0.535", "O -0.666 1.459 0.204", "O -2.515 -1.573 1.096", "O -0.918 0.054 2.356", "Br -3.754 1.589 0.691", "O 1.414 1.012 2.916", "O -2.126 -0.313 -1.291", "O -0.484 0.519 -3.140", "H 3.401 -0.807 1.337", "H 2.365 -1.993 -2.262", "H 2.065 1.648 -1.450", "H 1.457 1.972 2.787", "H -0.111 -1.906 -0.732", "H -1.318 2.135 -0.051", "H -2.941 0.223 -1.328", "H -1.119 -0.646 2.995", "H -0.013 0.457 2.592", "H -3.387 -1.611 0.685", "H -1.525 0.007 -2.043", "H 1.987 0.618 2.194", "H 0.125 1.471 -0.430", "H 0.360 -1.928 0.810", "H -0.202 -0.194 -3.733", "H 0.297 0.706 -2.556"], "intermediate 1": ["O 0.041 0.332 -2.348", "Al 0.719 1.695 -1.431", "O -0.542 2.768 -0.799", "O 1.974 2.477 -2.356", "N 1.264 0.792 0.150", "Al -0.088 -0.112 1.291", "O -1.357 -0.821 2.373", "O -1.300 -0.400 -0.201", "O -0.805 1.707 1.558", "Br 1.574 0.015 3.311", "O 1.159 -2.076 -1.745", "O 0.710 -1.875 0.844", "O -2.794 -2.398 0.808", "H -0.972 -0.288 -1.133", "H -0.528 3.713 -0.998", "H 2.341 3.309 -2.029", "H 2.100 -2.088 -1.977", "H 1.740 1.467 0.757", "H -1.050 -1.049 3.259", "H -1.881 -1.197 -0.118", "H -1.696 1.731 1.940", "H -0.814 2.261 0.712", "H -0.338 0.470 -3.227", "H 0.931 -2.009 -0.132", "H 0.816 -1.205 -2.074", "H 1.503 -2.106 1.352", "H 1.995 0.112 -0.080", "H -2.399 -3.280 0.738", "H -2.303 -1.946 1.553"], "saddle 2": ["O -3.624 -0.387 0.669", "Al -1.918 -0.171 0.300", "O -1.376 -1.230 -1.193", "O -2.223 1.260 -1.060", "N -0.609 0.806 1.076", "Al 1.570 0.846 -1.294", "O 1.146 -0.884 -1.283", "O 0.199 1.856 -1.764", "O 2.418 1.307 0.170", "Br 3.142 1.084 -3.084", "O 1.098 -2.177 1.164", "O 2.552 -0.193 2.409", "O -1.451 -1.704 1.439", "H -4.252 0.175 0.198", "H -1.771 -0.990 -2.047", "H -1.310 1.572 -1.386", "H -2.698 2.048 -0.754", "H -0.455 1.797 0.915", "H 1.619 -1.448 -1.913", "H 0.262 2.308 -2.616", "H 3.181 1.894 0.078", "H -0.068 0.512 1.884", "H 2.505 0.399 1.610", "H 1.599 -1.542 1.732", "H 1.177 -1.774 0.266", "H -0.359 -1.169 -1.315", "H 2.063 0.277 3.100", "H -0.465 -1.948 1.397", "H -1.950 -2.524 1.302"], "the products' complex": ["O 1.588 -1.995 -1.015", "Al -0.034 -1.879 -1.672", "O -1.109 -1.899 -0.276", "O -0.320 -3.085 -2.896", "N -0.254 -0.118 -2.475", "Al -0.846 1.859 0.671", "O 0.960 1.655 0.362", "O -1.326 2.604 2.182", "O -1.016 0.106 1.326", "Br -0.383 4.399 -0.359", "O 2.280 -0.375 0.977", "O -1.869 1.537 -0.727", "O 0.673 -0.815 3.235", "H -1.280 3.569 2.183", "H -2.026 -2.174 -0.409", "H 1.544 0.819 0.619", "H -1.132 -3.043 -3.418", "H 0.639 0.365 -2.619", "H 1.501 2.401 0.061", "H -0.708 -0.162 -3.393", "H -0.451 -0.189 2.084", "H -2.034 2.318 -1.273", "H 2.329 -2.075 -1.631", "H 1.829 -0.677 1.794", "H 2.037 -1.033 0.263", "H -1.067 -0.681 0.677", "H -0.840 0.504 -1.877", "H 0.454 -1.686 3.604", "H 0.862 -0.252 4.003"], "saddle 3": ["O -2.157 -1.209 1.038", "Al -0.754 -0.170 1.004", "O 0.580 -1.258 0.417", "O -1.022 1.124 -0.256", "N 0.045 0.765 2.328", "Al 2.381 1.909 0.949", "O 2.646 0.168 0.697", "O 1.044 2.563 -0.026", "O 2.558 2.520 2.577", "Br 4.317 2.877 -0.138", "O 0.177 -2.649 -1.757", "O -2.480 -2.116 -1.485", "O -1.896 0.317 -2.588", "H -2.984 -0.858 1.398", "H 0.490 -1.812 -0.423", "H -1.318 0.872 -1.187", "H -0.216 1.771 -0.279", "H -0.436 1.583 2.704", "H 3.433 -0.083 0.193", "H 1.291 3.106 -0.788", "H 1.858 2.226 3.176", "H 0.443 0.255 3.117", "H -3.253 -2.684 -1.619", "H -0.812 -2.609 -1.757", "H 0.400 -3.588 -1.665", "H 1.490 -0.768 0.455", "H -2.476 -1.850 -0.525", "H -2.166 -0.597 -2.326", "H -1.184 0.196 -3.236"]}, "run_times": ["search by a learned potential (OrbMol-v2) plus a model of solvation (29 atoms): 863 s on 32 vCPUs (AMD EPYC).", "convergence of saddles, with the descents to their ends, by B3LYP-D4 in C-PCM water, in PySCF, 4 runs (29 atoms): 702 to 798 s each on 16 vCPUs (AMD EPYC).", "relaxation of the lowest candidates by B3LYP-D4 in C-PCM water, in PySCF, 6 runs (29 atoms): 201 to 757 s each on 16 vCPUs (AMD EPYC, Intel Xeon).", "search by a learned potential (OrbMol-v2) plus a model of solvation, 11 runs (11 to 29 atoms): 48 to 1,008 s each on 16 vCPUs (AMD EPYC).", "vibrations by B3LYP-D4 in C-PCM water, in PySCF, 8 runs (29 atoms): 700 to 1,111 s each on 32 vCPUs (AMD EPYC, Intel Xeon).", "def2-TZVPD single points in PySCF, in four functionals in SMD water, and in ωB97M-V also in C-PCM and a vacuum, 11 runs (29 atoms): 614 to 1,066 s each on 8 vCPUs (AMD EPYC, Intel Xeon).", "relaxation of the lowest candidates by B3LYP-D4 in C-PCM water, in PySCF (18 atoms): 235 s on 8 vCPUs (Intel Xeon).", "vibrations by B3LYP-D4 in C-PCM water, in PySCF (18 atoms): 231 s on 16 vCPUs (AMD EPYC).", "relaxation of the lowest candidates by B3LYP-D4 in C-PCM water, in PySCF, 4 runs (2 to 11 atoms): 16 to 160 s each on 4 vCPUs (AMD EPYC).", "vibrations by B3LYP-D4 in C-PCM water, in PySCF, 4 runs (2 to 11 atoms): 7 to 268 s each on 4 vCPUs (AMD EPYC, Intel Xeon).", "search by a learned potential (OrbMol-v2) plus a model of solvation, 2 runs (2 to 9 atoms): 18 to 210 s each on 4 vCPUs (AMD EPYC, Intel Xeon).", "def2-TZVPD single points in PySCF, in four functionals in SMD water, and in ωB97M-V also in C-PCM and a vacuum, 5 runs (2 to 18 atoms): 16 to 391 s each on 4 vCPUs (AMD EPYC, Intel Xeon)."]}